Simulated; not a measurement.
{"formula": "Rb2Zn2SbAs", "space_group": "P-6m2", "property": "band gap", "method": {"name": "HSE06, without phonons or spin–orbit coupling, but for the values that name the coupling", "program": "dft", "known_error": "In our tests on 27 semiconductors to which it gave under 1 eV, HSE06 missed the measured gap by 0.2 eV on average."}, "notes": ["The change that spin–orbit coupling makes to the gap is from HSE06 made self-consistent with it.", "The gap with the coupling is the one to compare with measurement.", "In our tests on 16 gaps under 4 eV, HSE06 with the coupling was 0.2 eV narrower than measured on average, and it can be 1 eV narrower in an ionic crystal."], "caution": "Some of these results are doubtful; see the notes after them.", "values": {"band_gap_eV": 0.33, "gap_type": "direct", "valence_top_at": "Γ", "conduction_bottom_at": "Γ", "least_direct_gap_eV": 0.33, "band_gap_with_spin_orbit_eV": 0.14, "least_direct_gap_with_spin_orbit_eV": 0.14}, "structure": {"cell": {"a": 4.39, "c": 10.944}, "sites": [["Rb", "2g", 0, 0, 0.2422], ["Zn", "1c", "1/3", "2/3", 0], ["Zn", "1f", "2/3", "1/3", 0.5], ["Sb", "1d", "1/3", "2/3", 0.5], ["As", "1e", "2/3", "1/3", 0]], "relaxed_in": "r²SCAN+rVV10", "starting_structure": "a calculated one from the Open Quantum Materials Database"}, "ground_state": {"method": "r²SCAN+rVV10", "program": "dft", "energy_above_hull_meV_per_atom": 27, "band_gap_eV": 0.0, "band_gap_with_spin_orbit_eV": 0.0, "magnetic_order": "none"}, "notes_on_the_results": {"notes": ["In so narrow a gap the coupling may have inverted the bands, which this calculation doesn't check.", "The remaining notes are on the crystal's structure and ground state.", "The ground state's bands, in r²SCAN+rVV10, touch or overlap only slightly, and that functional can close a real gap."]}, "run_times": {"this_property": ["HSE06 single point with band energies, 3 runs (6 atoms, 108 k-points): from 11 s (bands at 1 k-point) to 23 s (bands at 3 k-points) on 16 vCPUs (AMD EPYC), summing to 49 s.", "HSE06+SOC single point (6 atoms, 108 k-points): 58 s on 16 vCPUs (AMD EPYC).", "HSE06+SOC single point with band energies, 2 runs (6 atoms, 108 k-points, bands at 3 k-points): 2.2 to 2.6 min each on 16 vCPUs (AMD EPYC).", "Together these used 1.8 vCPU-hours."]}}